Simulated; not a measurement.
{"formula": "Co2B", "space_group": "I4/mcm", "property": "relaxed structure and ground state", "method": {"name": "PBE", "program": "VASP 6.6.1", "in_general": "The crystal is relaxed with density functional theory in VASP, a plane-wave PAW code, using PBE, a GGA functional, with spin. DFT starts from a learned potential's guess (PET-MAD or PET-OMat) where that lies near the starting structure, and from the starting structure too where the guess goes far. A few collinear magnetic orders are tried wherever a moment survives, and the relaxation keeps the starting symmetry unless such an order lowers it. All this is at 0 K, for perfectly ordered crystals, without zero-point energy, spin–orbit coupling, a Hubbard U or long-range dispersion forces. VASP gives the energies, forces and stresses, and our own optimiser moves the atoms and the cell, with the stress corrected for the finite cutoff."}, "values": {"volume_Å3_per_atom": 8.71, "density_g_per_cm3": 8.18, "formation_energy_eV_per_atom": -0.243, "band_gap_eV": 0.0, "magnetic_order": "ferromagnetic", "net_spin_moment_μB_per_formula_unit": 2.07, "largest_atomic_spin_moment_μB": 1.08}, "structure": {"cell": {"a": 4.952, "c": 4.263}, "sites": [["Co", "8h", 0.1684, 0.6684, 0], ["B", "4a", 0, 0, 0.25]], "relaxed_in": "PBE", "starting_structure": "a measured one from the Crystallography Open Database", "before_relaxation": {"space_group": "I4/mcm", "cell": {"a": 5.016, "c": 4.22}, "sites": [["Co", "8h", 0.1663, 0.6663, 0], ["B", "4a", 0, 0, 0.25]]}}, "measured": ["Measured at an unlisted temperature: a = 5.016 Å and c = 4.220 Å (Anisotropy in single-crystal refractory compounds, Proceedings of an international symposium 1, 3, 1968; COD 1511063). The relaxed volume is 1.5% smaller. In the measured cell, the relaxed fractional coordinates put every atom within 0.02 Å of its measured place."], "notes_on_the_results": {"notes": ["Relaxed Co₂B: space group I4/mcm, 6 atoms in the primitive cell, 8.71 Å³ per atom, 8.18 g/cm³", "Neighbours: Co has 4 B at 2.13 Å and 11 Co at 2.36 to 2.71 Å. B has 8 Co at 2.13 Å and 2 B at 2.13 Å.", "Formation energy: −0.243 eV per atom, from ferromagnetic hcp Co (space group P6_3/mmc) and α-rhombohedral B (space group R-3m).", "Magnetism: ferromagnetic, with a net moment of 2.07 μB per formula unit (μ₀M = 0.923 T). The moments within atomic spheres, whose radii are about 0.4 of each atom's shortest bond and so grow with it, are Co 1.08, B −0.05 μB.", "This is the lowest state found from ten collinear starts. On the structure relaxed from parallel spins, rougher runs with fewer k-points give the states these energies in meV per Co, by the share of Co–Co pairs that are opposed: parallel, 0; none at 2.36 Å, half at 2.42 Å and half at 2.60 Å, +41; none at 2.36 Å, half at 2.42 Å and none at 2.60 Å, +46; none at 2.36 Å, none at 2.42 Å and all at 2.60 Å (0.7 μB on Co), +57; all at 2.36 Å, none at 2.42 Å and half at 2.60 Å (0.7 μB on Co), +68. With each relaxed and with the full k-points, the best other state lies 32 meV per Co higher. The list leaves out further states, from +70 up.", "Band gap (PBE): none, so it is a metal. The density of states at the Fermi level, averaged over about 0.1 eV, is 0.97 per eV per atom. Its spin polarisation is 47%, in favour of the minority spin."]}, "run_times": {"this_calculation": ["VASP, PBE single point, 13 runs: from 17 s (6 atoms, 8×8×8 k-mesh, light settings) to 12 min (12 atoms, 256 k-points, spin-polarised, light settings) on 16 vCPUs, summing to 31 min.", "VASP, PBE single point (24 atoms, 128 k-points, spin-polarised, light settings): 2.5 min on 32 vCPUs (AMD EPYC).", "The learned potential PET-OMat, finite-difference Hessian to precondition DFT's relaxation, 4 runs: from 8 s to 10 s (both of those: 6 atoms) on 4 vCPUs (AMD EPYC), summing to 36 s.", "VASP, PBE relaxation, 5 runs (spin-polarised): from 60 s (6 atoms, 864 k-points, 2 steps) to 8.7 min (12 atoms, 180 k-points, 4 steps) on 16 vCPUs, summing to 22 min.", "VASP, PBE single point with band energies (6 atoms, 864 k-points, bands at 216 k-points, spin-polarised): 1.8 min on 16 vCPUs (Intel Xeon).", "Together these used 16 vCPU-hours."]}}